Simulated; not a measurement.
{"formula": "C13H11Cl2NO2S", "space_group": "P-1", "property": "band gap under pressure", "method": {"name": "r²SCAN+rVV10, from cells of slightly less and more volume with the shape and atoms relaxed, at 0 K", "program": "dft", "known_error": "In our tests of r²SCAN on nine mostly stiff crystals without moments, the gap's dE/d ln V was on average 1.0 eV from the measured one and its dE/dP 7 meV per GPa, though a soft crystal's error per GPa can be many times that."}, "notes": ["Its molecules, chains or layers are only weakly bound to one another, so the modulus, and any slope per GPa, is rough.", "The remaining notes are on the crystal's structure and ground state.", "In a crystal of molecules, the gap in r²SCAN+rVV10 was typically 35 to 45% narrower than by G₀W₀ in our tests."], "structure": {"cell": {"a": 8.004, "b": 7.899, "c": 10.635, "alpha": 94.51, "beta": 97.1, "gamma": 106.05}, "sites": [["C", "2i", 0.0503, 0.2869, 0.048], ["C", "2i", 0.0639, 0.4537, 0.2469], ["C", "2i", 0.1173, 0.5725, 0.7777], ["C", "2i", 0.13, 0.7408, 0.9769], ["C", "2i", 0.1501, 0.3852, 0.1594], ["C", "2i", 0.2188, 0.6708, 0.8912], ["C", "2i", 0.2581, 0.0948, 0.3566], ["C", "2i", 0.2682, 0.9278, 0.313], ["C", "2i", 0.4169, 0.9618, 0.6531], ["C", "2i", 0.4129, 0.7028, 0.9278], ["C", "2i", 0.4254, 0.7937, 0.6079], ["C", "2i", 0.4104, 0.2325, 0.3972], ["C", "2i", 0.431, 0.8984, 0.3088], ["H", "2i", 0.1386, 0.5268, 0.336], ["H", "2i", 0.1321, 0.1178, 0.3627], ["H", "2i", 0.1636, 0.6875, 0.5289], ["H", "2i", 0.1487, 0.8197, 0.284], ["H", "2i", 0.2036, 0.819, 0.0647], ["H", "2i", 0.2909, 0.4061, 0.1786], ["H", "2i", 0.4045, 0.3619, 0.4346], ["H", "2i", 0.4437, 0.5778, 0.9368], ["H", "2i", 0.4426, 0.7688, 0.2772], ["H", "2i", 0.4582, 0.7866, 0.0189], ["H", "2i", 0.4884, 0.7672, 0.8572], ["O", "2i", 0.074, 0.3535, 0.5724], ["O", "2i", 0.3697, 0.4491, 0.706], ["N", "2i", 0.2717, 0.6512, 0.5643], ["S", "2i", 0.2123, 0.4881, 0.6541], ["Cl", "2i", 0.1501, 0.1952, 0.9363], ["Cl", "2i", 0.2142, 0.9966, 0.6611]], "relaxed_in": "r²SCAN+rVV10", "starting_structure": "a measured one from the Crystallography Open Database"}, "values": {"gap_slope_with_pressure_meV_per_GPa": -120, "gap_slope_with_log_volume_eV": 1.37, "least_direct_gap_slope_with_log_volume_eV": 1.35, "hydrostatic_bulk_modulus_GPa": 11.5}, "ground_state": {"method": "r²SCAN+rVV10", "program": "dft", "energy_above_hull_meV_per_atom": 275, "band_gap_eV": 3.5, "magnetic_order": "none"}, "notes_on_the_results": {"notes": ["With 2% less and more volume (steps of 0.02 in ln V), and the shape and atoms relaxed, the pressure changes by +0.25 and −0.21 GPa, which is a bulk modulus of 11.5 GPa. Each 1% of volume changes a by 0.24%, b by 0.37% and c by 0.42%, and the angles too.", "The r²SCAN+rVV10 gap changes by −28 meV when squeezed and by +27 meV when stretched, so dE/d ln V is 1.37 eV and dE/dP is −119.7 meV per GPa.", "The least direct gap changes by −28 meV when squeezed and by +26 meV when stretched, so its dE/d ln V is 1.35 eV and its dE/dP is −117.2 meV per GPa.", "The remaining notes are on the crystal's structure and ground state.", "Its volume ends 6% smaller than in the measured structure from which it began. The calculation leaves out thermal and zero-point expansion."]}, "run_times": {"this_property": ["r²SCAN+rVV10 relaxation in a fixed cell, 11 runs (60 atoms, 64 k-points): from 49 s (1 step) to 4.5 min (9 steps) on 16 vCPUs, summing to 24 min.", "r²SCAN+rVV10 single point with band energies, 3 runs (60 atoms, 18 k-points, bands at 49 k-points): 25 s to 1.8 min each on 16 vCPUs (Intel Xeon), summing to 2.8 min.", "Together these used 7.1 vCPU-hours."]}}